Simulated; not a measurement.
{"formula": "K2GeO3", "space_group": "Cmc2_1", "property": "electric field gradients and quadrupole couplings", "method": {"name": "r²SCAN", "program": "dft", "known_error": "In our tests on 74 crystals, 83 quadrupole couplings of various elements lay typically 10% from the measured ones, and within 25% four times in five, though small ones can be far off."}, "notes": ["The gradients are for atoms at rest. Vzz is the tensor's principal value of largest size. A coupling is the size of eQVzz/h, for the isotope's tabulated quadrupole moment Q (Stone, IAEA, INDC(NDS)-0833, 2021). A site's number counts its element's sites in the structure's order.", "The remaining notes are on the crystal's structure and ground state.", "The gap in r²SCAN is typically 20 to 30% too narrow, by our tests."], "caution": "The crystal's structure or ground state is in some doubt; see the notes after the results.", "values": {"sites": {"K": {"Vzz_1e21_V_per_m2": -0.88, "asymmetry": 0.74, "Vzz_axis": "towards a neighbouring O", "isotope": "39K", "quadrupole_coupling_size_MHz": 1.28, "highest_NQR_line_MHz": 0.694}, "Ge": {"Vzz_1e21_V_per_m2": -12.0, "asymmetry": 0.65, "isotope": "73Ge", "quadrupole_coupling_size_MHz": 56.8, "highest_NQR_line_MHz": 9.14}, "O1": {"Vzz_1e21_V_per_m2": 11.2, "asymmetry": 0.54, "isotope": "17O", "quadrupole_coupling_size_MHz": 6.95, "highest_NQR_line_MHz": 1.98}, "O2": {"Vzz_1e21_V_per_m2": 9.74, "asymmetry": 0.03, "isotope": "17O", "quadrupole_coupling_size_MHz": 6.03, "highest_NQR_line_MHz": 1.81}}}, "structure": {"cell": {"a": 11.909, "b": 6.827, "c": 5.332}, "sites": [["K", "8b", 0.1621, 0.1634, 0], ["Ge", "4a", 0, 0.35, 0.4656], ["O", "4a", 0, 0.422, 0.1354], ["O", "8b", 0.1241, 0.224, 0.5101]], "relaxed_in": "r²SCAN", "starting_structure": "a calculated one, made by putting other elements into a structure from the Materials Project or the Crystallography Open Database and relaxing it with the learned potential PET-OMat"}, "ground_state": {"method": "r²SCAN", "program": "dft", "energy_above_hull_meV_per_atom": 15, "magnetic_order": "none"}, "notes_on_the_results": {"notes": ["The remaining notes are on the crystal's structure and ground state.", "The crystal lies 15 meV per atom above another structure of this formula, one built by analogy with a form of K₂CoO₃, in space group Cmce."]}, "run_times": {"this_property": ["r²SCAN single point with electric field gradients (12 atoms, 192 k-points): 27 s on 4 vCPUs (Intel Xeon)."]}}